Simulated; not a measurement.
{"property": "migration barrier of a dopant or an impurity", "host": "GaP", "host_structure": "zinc-blende", "guest": "Zr", "defect": "interstitial Zr", "charge": 0, "unpaired_electrons": 2, "choice_of_charge": "A rough first look in r²SCAN tried the charges +4, +3, +2, +1 and 0. This one was taken as the lowest of those over part of the gap. It needn't be the stable one at a given Fermi level.", "definition": "The highest point of the lowest path that was found on which the guest can travel without end in at least one direction, counted from the defect's lowest form (a form is a relaxed local minimum), at a fixed charge and spin. As for diffusion in equilibrium, the path needn't pass through that form, though a guest that starts there has to get out of it first. The guest may take a host atom's site while that atom stays beside it (within 3.3 Å for the lowest form, unless the path has a lower one, and about 4.7 Å on the way, or 0.3 Å more in the larger cell). It leaves out the energy to form the defect, and any trapping at others.", "method": "Plane-wave PAW DFT in our DFT code, on the host's r²SCAN lattice, with the supercell fixed and all atoms free. Forms were relaxed from many starts and joined by climbing-image elastic bands, in r²SCAN at 420 eV, in 64 sites with 2×2×2 k-points. The search then went on from its low forms and hops in 216 sites with one mean-value k-point. In all it took 204 relaxations and 165 bands in r²SCAN. r²SCAN's barrier is from single points on the deciding structures, at 520 eV with 2×2×2 k-points. HSE06's adds to each of those the change from r²SCAN to HSE06 in the 64-site cell, where both relaxed the forms and the bands. HSE06 had no search of its own. The number of unpaired electrons was held, and a path on which it changes could be lower. There is no zero-point, thermal, spin–orbit or added dispersion term.", "known_errors": "Against measured barriers of interstitials, r²SCAN missed 13 in covalent semiconductors, mostly silicon, by 0.11 eV on average (at worst 0.75 too low); 5 of H, Li and He in TiO₂, SnO₂ and In₂O₃ by 0.42 eV on average (at worst 1.15 too low); and 10 loosely measured ones, most in nitrides, by 0.43 eV on average (at worst 1.15 too low). HSE06 did about as well. None was of a halogen or in HfO₂, ZrO₂ or Al₂O₃, and a measured barrier can include trapping or be along a harder direction. The search can miss a lower form or path. A second one, with other random starts and twice the effort, moved 3 of 97 barriers by over 0.1 eV. VASP, on the same structures, came within 0.02 eV of 18 r²SCAN barriers of closed-shell defects in hosts with a gap, on average, and 0.11 at worst.", "migration_barrier_eV": {"r2SCAN": 1.48, "HSE06": 1.54}, "r2SCAN_barrier_is_for_travel": "in all three dimensions", "directions": {"about": "These are r²SCAN's as relaxed, and those by extent count from form A. Directions and planes are in the conventional cell, and stand for their equivalents, which together may span more dimensions than one path does. All but the lowest had a lighter search, and so are upper bounds.", "r2SCAN_barriers_by_extent_of_travel_eV": {"in all three dimensions": 1.51}}, "path": {"about": "Structures and energies here are r²SCAN's as relaxed, before the final single points, and energies count from form A. A letter stands for all of a form's copies by symmetry, and a hop may be taken either way. Up to five of the lowest forms are listed, with those on the path. Other atoms than those named may lie well off their sites.", "forms": {"A": {"r2SCAN_energy_eV": 0.0, "is": "Zr between the sites. Nearest to the guest are 4 Ga at 2.50 to 2.65 Å and 6 P at 2.78 to 2.79 Å."}, "B": {"r2SCAN_energy_eV": 0.71, "is": "Zr between the sites. Nearest to the guest are 4 P at 2.49 to 2.58 Å, 1 Ga at 2.55 Å and 5 Ga at 2.92 to 3.11 Å."}, "C": {"r2SCAN_energy_eV": 0.73, "is": "Zr on a site of Ga, with a displaced Ga atom 2.6 Å from it. Nearest to the guest are 4 P at 2.53 to 2.56 Å and 1 Ga at 2.58 Å."}, "D": {"r2SCAN_energy_eV": 0.95, "is": "Zr on a site of Ga, with a displaced Ga atom 2.7 Å from it. Nearest to the guest are 4 P at 2.51 to 2.59 Å and 1 Ga at 2.68 Å."}}, "hops": [{"hop": 1, "between": ["A", "C"], "largest_moves": "Ga by 2.4 Å and Zr by 2.2 Å", "r2SCAN_energies_along_it_eV": [0.0, 0.23, 0.51, 0.67, 1.06, 1.51, 1.13, 0.73], "is_the_highest": true, "its_moments_or_occupations_change_on_the_way": true}], "a_sequence_of_hops_that_repeats": [1, 1], "at_the_highest_saddle": "Nearest to the guest are 3 P at 2.48 to 2.64 Å, 1 Ga at 2.61 Å and 1 Ga at 3.08 Å."}, "other_spins_with_energies_over_this_lowest_form": [{"unpaired_electrons": 0, "is_a_closed_shell": true, "lowest_form_eV": {"r2SCAN": 0.12, "HSE06": 0.14}, "top_of_its_path_eV": {"r2SCAN": 1.47, "HSE06": 1.51}}], "r2SCAN_as_relaxed_by_sites_in_the_supercell_eV": {"64": 1.53, "216": 1.51, "64, for the larger cell's form and saddle": 1.53}, "structures": {"about": "The cells are the host's r²SCAN ones. The atoms are those within 4.5 Å of the guest, in Å from it, as r²SCAN relaxed them. The saddle needn't lie beside the lowest form.", "space_group": "F-43m (216)", "conventional_cell_ang": [[5.451, 0.0, 0.0], [0.0, 5.451, 0.0], [0.0, 0.0, 5.451]], "supercell_ang": [[0.0, -16.353, 0.0], [-16.353, 0.0, 0.0], [0.0, 0.0, -16.353]], "lowest_form": ["Zr 0.00 0.00 0.00", "Ga 1.45 -1.44 1.45", "Ga -1.54 1.54 1.50", "Ga -1.54 -1.50 -1.55", "Ga 1.50 1.54 -1.54", "P -0.04 2.78 -0.04", "P -2.78 0.04 -0.04", "P -0.04 0.04 -2.78", "P -0.12 -2.78 -0.12", "P 2.79 0.12 -0.12", "P -0.12 0.12 2.79"], "highest_saddle": ["Zr 0.00 0.00 0.00", "P -1.01 -0.76 -2.14", "P 2.18 -0.77 1.10", "Ga 1.69 1.87 0.69", "P -0.92 2.26 1.01", "Ga -2.27 -2.00 -0.56", "Ga 0.63 -2.00 2.40", "Ga -2.17 0.78 2.30", "P 1.83 2.04 -1.79", "P -0.77 -3.23 0.88", "P -3.51 -0.58 0.89", "P -0.78 -0.59 3.67", "Ga 0.57 -2.03 -3.27", "Ga 3.37 -2.04 -0.45", "Ga -2.26 0.81 -3.29", "Ga -2.21 3.54 -0.45", "P 1.94 -3.32 -1.82", "Ga 3.46 0.76 2.42", "Ga 0.53 3.60 2.38"]}, "warnings_in_any_run_including_those_set_aside": {"cutoff_below_recommended": "The cutoff of 420 eV is below the recommended 500 eV.", "changed_orbitals": "An atom's p, d or f electrons moved to other orbitals or atoms between two SCF runs.", "lost_moment": "An atom or the cell lost its initial magnetic moment.", "neb_electronic_states": "The barrier may be based on energies from two different electronic states.", "neb_end_point": "The last end point has a residual force of 0.0725 eV/Å, so the barrier from this end point is underestimated.", "barrier_in_doubt": "The path is highest at an end point, so it has no barrier, to the accuracy of force_tolerance.", "changed_spin": "The magnetic moment of an atom or the cell changed by 0.1 Bohr magnetons between two SCF runs."}, "run_times": ["a first look at one charge, with several r²SCAN relaxations side by side, in our DFT code (65 atoms): 935 s on 16 vCPUs (AMD EPYC).", "a stretch of the search, which is many r²SCAN relaxations and elastic bands, in our DFT code, 19 runs (65 to 217 atoms): 2,020 to 8,064 s each on 16 vCPUs (AMD EPYC).", "r²SCAN single point, in our DFT code, 7 runs (65 atoms): 28 to 94 s each on 16 vCPUs (AMD EPYC).", "a stretch of the search, which is many r²SCAN relaxations and elastic bands, in our DFT code, 5 runs (217 atoms): 6,367 to 8,047 s each on 32 vCPUs (AMD EPYC, Intel Xeon).", "r²SCAN single point, at the higher cutoff and on the finer mesh, in our DFT code, 5 runs (217 atoms): 332 to 718 s each on 16 vCPUs (AMD EPYC, Intel Xeon).", "r²SCAN single point, at the higher cutoff and on the finer mesh, in our DFT code (217 atoms): 605 s on 32 vCPUs (Intel Xeon).", "relaxations in r²SCAN and then in HSE06, in our DFT code, 2 runs (65 atoms): 302 to 466 s each on 16 vCPUs (AMD EPYC).", "elastic bands in r²SCAN and then in HSE06, with their ends' relaxations, in our DFT code, 3 runs (65 atoms): 1,376 to 2,947 s each on 16 vCPUs (AMD EPYC, Intel Xeon).", "elastic bands in r²SCAN and then in HSE06, with their ends' relaxations, in our DFT code, 2 runs (65 atoms): 2,807 to 2,963 s each on 32 vCPUs (Intel Xeon).", "HSE06 single point, in our DFT code, 2 runs (65 atoms): 164 to 259 s each on 16 vCPUs (AMD EPYC).", "r²SCAN single points that test a closed shell against spin-polarised states, in our DFT code (217 atoms): 1,470 s on 16 vCPUs (Intel Xeon).", "r²SCAN and HSE06 single points that test a closed shell against spin-polarised states, in our DFT code, 2 runs (65 atoms): 942 to 1,991 s each on 16 vCPUs (AMD EPYC, Intel Xeon)."]}